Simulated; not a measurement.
{"formula": "Eu7Cl2F12", "space_group": "P-6", "property": "lattice thermal conductivity", "of": {"temperature_K": 300}, "method": {"name": "the phonons' Boltzmann equation with three-phonon, four-phonon and isotope scattering but none by spins, and wave-like tunnelling between branches, on forces from r²SCAN", "program": "The DFT code, phono3py 4.13 and FourPhonon 1.3, with our own scripts for the force constants", "known_error": "In our test of r²SCAN near 300 K on 7 crystals with such strongly damped phonons, it was typically a factor of 1.4 from the measured value, and mostly too low. None of those was a metal or a magnet, or held hydrogen."}, "notes": ["The crystal is taken as perfectly ordered, and any mixing of its elements on one kind of site, as in a solid solution, would usually lower the conductivity, and greatly if their masses differ widely.", "The conductivity is a mean over directions, for the perfect lattice as it is at 0 K, whether or not that survives to this temperature.", "The force constants were fitted to the forces in 68 randomly displaced supercells, with Born charges found by perturbation theory with PBEsol+U, on the crystal as relaxed in that, with a U of 8.8 eV on Eu.", "The forces are those of the ferromagnetic state that was calculated, at 0 K. Heat that the spins carry is left out, and so is their scattering of phonons. That scattering would lower the lattice's part, above all where the spins are disordered. In our test at 300 K, MnF₂, MnO and MnTe, and NiO and Fe₂O₃ with a U, came out at 0.7 to 1.4 times their measured conductivities, but Cr₂O₃ at 3.4 times.", "The strongest bonds set the cubic forces' share, which says little of a loosely held atom.", "The carriers' medians are weighted by the heat that each mode carries, and that of the free path needn't be the product of the other two. These medians follow whichever modes still carry the heat, so more scattering can raise them.", "Branches are counted from the lowest at each wavevector.", "The phonons' mesh has 325 wavevectors, and a listed mode's share of the heat is that of all its equivalent wavevectors together. The modes nearest Γ also stand for the longer waves that the mesh misses, so their shares, and those of the lowest frequencies, depend on the mesh. The four-phonon rates are sampled at random, so the lifetime and share of a mode that is scattered mostly that way can be far off.", "Tunnelling between branches is in the conductivity, and is left out of the shares of the heat and of the medians.", "An element's sites are numbered in the order in which the structure lists them.", "The heat capacity and the diffusivity too are the vibrations' alone.", "Wavevectors q are in the reciprocal axes of the conventional cell.", "The remaining notes are on the crystal's structure and ground state.", "r²SCAN can make the volume of a compound of divalent Eu 5% too small.", "r²SCAN puts europium's filled 4f states too high, so the real gap may be much wider than r²SCAN's.", "r²SCAN can choose the wrong magnetic order, or give one to a crystal that really has none."], "caution": "Some of these results are doubtful; see the notes after them.", "structure": {"cell": {"a": 9.98, "c": 3.894}, "sites": [["Eu", "1a", 0, 0, 0], ["Eu", "3j", 0.4104, 0.1119, 0], ["Eu", "3k", 0.1148, 0.7119, 0.5], ["Cl", "1c", "1/3", "2/3", 0], ["Cl", "1f", "2/3", "1/3", 0.5], ["F", "3j", 0.1192, 0.2762, 0], ["F", "3j", 0.4303, 0.3688, 0], ["F", "3k", 0.0479, 0.4353, 0.5], ["F", "3k", 0.2153, 0.1203, 0.5]], "relaxed_in": "r²SCAN", "starting_structure": "a calculated one from the Materials Project"}, "values": {"conductivity_W_per_m_K": 1.3, "conductivity_by_axis_W_per_m_K": {"a": 1.2, "b": 1.2, "c": 1.4}, "isotopically_pure_conductivity_W_per_m_K": 1.3, "conductivity_in_100_nm_grains_W_per_m_K": 1.1, "conductivity_by_axis_within_one_100_nm_grain_W_per_m_K": {"a": 0.99, "b": 0.99, "c": 1.2}, "frequency_below_which_heat_is_carried_in_100_nm_grains_cm-1": {"50%": 40, "90%": 111}, "percent_of_heat_by_the_lowest_three_branches_in_100_nm_grains": 63, "lattice_thermal_diffusivity_mm2_per_s": 0.54, "isochoric_heat_capacity_MJ_per_m3_K": 2.38, "heat_carriers": {"median_free_path_nm": 15, "median_speed_km_per_s": 2.1, "median_lifetime_ps": 6.5, "percent_of_heat_capacity_that_carries_half_the_heat": 0.44}, "frequency_below_which_heat_is_carried_cm-1": {"50%": 32, "90%": 101}, "percent_of_heat_by_frequency_cm-1": {"0 to 25": 24, "25 to 50": 43, "50 to 75": 15, "75 to 100": 8, "100 to 125": 3, "125 to 150": 1, "150 to 175": 0, "175 to 200": 0, "200 to 225": 1, "over 225": 5}, "percent_of_heat_by_branch": {"1": 17, "2": 31, "3": 23, "4": 3, "5": 1, "6": 3, "7 to 63": 22}, "modes_that_carry_the_most_heat": [{"branch": 3, "at": "q = (1/5, 0, 0)", "equivalent_wavevectors": 6, "frequency_cm-1": 32, "speed_km_per_s": 4.1, "lifetime_ps": 18, "percent_of_heat": 13.3}, {"branch": 2, "at": "q = (1/5, 0, 1/13)", "equivalent_wavevectors": 12, "frequency_cm-1": 22, "speed_km_per_s": 2.1, "lifetime_ps": 24, "percent_of_heat": 8.2}, {"branch": 2, "at": "q = (1/5, 0, 0)", "equivalent_wavevectors": 6, "frequency_cm-1": 17, "speed_km_per_s": 2.2, "lifetime_ps": 35, "percent_of_heat": 7.3}, {"branch": 3, "at": "q = (1/5, 0, 1/13)", "equivalent_wavevectors": 12, "frequency_cm-1": 40, "speed_km_per_s": 3.6, "lifetime_ps": 4.4, "percent_of_heat": 4.2}, {"branch": 1, "at": "q = (1/5, 0, 1/13)", "equivalent_wavevectors": 12, "frequency_cm-1": 22, "speed_km_per_s": 2.1, "lifetime_ps": 12, "percent_of_heat": 4.0}, {"branch": 3, "at": "q = (0, 0, 1/13)", "equivalent_wavevectors": 2, "frequency_cm-1": 26, "speed_km_per_s": 3.9, "lifetime_ps": 16, "percent_of_heat": 3.2}, {"branch": 1, "at": "q = (1/5, 0, 0)", "equivalent_wavevectors": 6, "frequency_cm-1": 17, "speed_km_per_s": 2.1, "lifetime_ps": 12, "percent_of_heat": 2.4}, {"branch": 2, "at": "q = (1/5, 0, 2/13)", "equivalent_wavevectors": 12, "frequency_cm-1": 33, "speed_km_per_s": 2.0, "lifetime_ps": 9.3, "percent_of_heat": 2.2}], "heat_capacity_weighted_anharmonic_linewidth_percent_of_frequency": 5.1, "cubic_forces_at_classical_thermal_displacements_percent_of_harmonic": 21, "four_phonon_percent_of_heat_carrying_phonons_scattering": 15, "tunnelling_percent_of_conductivity": 26}, "ground_state": {"method": "r²SCAN", "program": "dft", "energy_above_hull_meV_per_atom": 0, "magnetic_order": "ferromagnetic", "kind_of_order_is_decided_in_this_method": false}, "notes_on_the_results": {"notes": ["The conductivity would be 14% higher without four-phonon scattering, and unchanged in the relaxation-time approximation.", "Our own correction for the longest sound waves, which phono3py's mesh samples poorly, gives 14% of the conductivity.", "The grains' walls are taken to scatter every phonon. The conductivity in grains includes 0.34 W/(m K) of tunnelling, which was calculated again with the walls' scattering added to the modes' widths. The values by axis within one grain include tunnelling.", "Tunnelling isn't calculated again for the mean values without four-phonon scattering and with one isotope of each element, but is held at 0.34 W/(m K).", "By the fitted force constants, the lowest optical mode at Γ is 47 cm⁻¹, moving the atoms mostly along c, with 97% of its kinetic energy on Eu (80% on Eu1 and 17% on Eu2); and the lowest mode of the waves that double the cell, at M, is 36 cm⁻¹, moving the atoms mostly along c, with 87% of its kinetic energy on Eu (52% on Eu1 and 24% on Eu3) and 12% on F. Under 40 cm⁻¹ the fit can be off by tens of cm⁻¹, and can hide a weak instability. A mode can be low because its atoms are heavy, so these shares needn't show which atom is held most loosely.", "At 300 K its phonons are strongly damped. Heat then also shifts their frequencies, which is left out, and can change the value by a third or more.", "A separate calculation of its harmonic spectrum, by frozen waves, found no imaginary mode at its own wavevectors.", "The remaining notes are on the crystal's structure and ground state.", "The magnetic order is undecided, since the lowest states are too close to rank with confidence.", "The gap depends on the order: in r²SCAN and on the same k-points, another state, with a net moment of 7.0 μB per formula unit, has a gap that is 0.14 eV wider."]}, "run_times": {"this_property": ["Drawing of randomly displaced supercells: 2 s on 4 vCPUs (AMD EPYC).", "r²SCAN single point, 72 runs (spin-polarised): from 27 s (63 atoms, 5 k-points) to 3.7 min (105 atoms, 18 k-points) on 16 vCPUs (AMD EPYC), summing to 90 min.", "PBEsol+U single point (21 atoms, 54 k-points, spin-polarised): 33 s on 4 vCPUs (AMD EPYC).", "PBEsol+U single point (21 atoms, 160 k-points, spin-polarised): 17 s on 16 vCPUs (AMD EPYC).", "PBEsol+U relaxation (21 atoms, 54 k-points, spin-polarised, 4 steps): 19 s on 16 vCPUs (AMD EPYC).", "PBEsol+U single point with band energies, 2 runs (21 atoms, 160 k-points, spin-polarised): 32 s (bands at 24 k-points) and 52 s (bands at 62 k-points) on 16 vCPUs (AMD EPYC).", "PBEsol+U DFPT permittivity and Born charges with their ground state (21 atoms, 54 k-points, further k-points of its own for the field's response, spin-polarised): 55 s on 16 vCPUs (AMD EPYC).", "phono3py and FourPhonon, phonon Boltzmann transport with three-phonon scattering and randomly sampled four-phonon processes, after a fit of force constants to given forces (21 atoms, 325 three-phonon q-points): 3.4 min on 16 vCPUs (AMD EPYC).", "Together these used 26 vCPU-hours."]}}